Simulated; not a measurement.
{"formula": "Ca2GeP2", "space_group": "Cmc2_1", "property": "relaxed structure and formation energy", "method": {"name": "r²SCAN", "program": "dft", "known_error": "On compounds other than oxides and halides in our tests, it missed measured formation enthalpies by 0.06 eV per atom and volumes by 1.6% on average. Its competing phases and elements may have used any of our builds. Put on one zero, their energies agreed within 0.13 meV per atom in nine of ten, but about one magnetic run in fifty ended in another state."}, "notes": ["A learned potential took the relaxation's first steps, and DFT finished it. No distortion of lower symmetry was looked for, except any that an order of spins or orbitals brings, so the crystal may be unstable against one.", "The hull is built from a list of measured and predicted phases of these elements, in the same method. Most of those were relaxed by a learned potential and then loosely by DFT, which in a few left the potential's cell as it was.", "A label such as Ca1 counts that element's sites, in the structure's order.", "The formation energy is relative to fcc Ca, diamond Ge and black P (measured enthalpies usually start from red P or else from white P, which lies higher)."], "caution": "Some of these results are doubtful; see the notes after them.", "values": {"formation_energy_eV_per_atom": -0.942, "energy_above_hull_meV_per_atom": 89, "cohesive_energy_eV_per_atom": 3.9, "band_gap_eV": 0.4, "gap_is_direct": false, "least_direct_gap_eV": 0.83, "density_g_per_cm3": 3.17, "volume_Å3_per_atom": 22.48, "magnetic_order": "none", "dimensions_of_bonding": 3, "is_polar": true, "nearest_neighbours_Å": {"Ge–P": 2.36, "Ca–P": 2.9}, "neighbours": {"Ca1": "5 P (2 at 2.90, 2 at 3.12 and 1 at 3.18 Å) and 2 Ge at 3.06 Å", "Ca2": "6 P at 2.90 to 3.21 Å [CaP₆ octahedron, uneven bonds, angles 81 to 99°]", "Ge": "3 P (1 at 2.36 and 2 at 2.45 Å) and 2 Ca at 3.06 Å [GeP₃, with angles of 102 and 111°]", "P1": "2 Ge at 2.45 Å (102° apart) and 5 Ca at 2.94 to 3.21 Å", "P2": "1 Ge at 2.36 Å and 6 Ca (4 at 2.90 and 2 at 3.12 Å)"}, "shortest_distances_of_other_pairs_Å": {"Ca–Ca": 3.39, "Ge–Ge": 3.81}, "lowest_mixture_of_other_formulas": [{"formula": "Ca4GeP4", "space_group": "P-43n", "share_of_atoms": 0.9, "formation_energy_eV_per_atom": -1.145, "structure_is_by_analogy": true}, {"formula": "Ge", "share_of_atoms": 0.1}], "energy_above_that_mixture_meV_per_atom": 89}, "structure": {"cell": {"a": 3.809, "b": 19.024, "c": 6.204}, "sites": [["Ca", "4a", 0, 0.0357, 0], ["Ca", "4a", 0, 0.1952, 0.2978], ["Ge", "4a", 0, 0.3883, 0.1929], ["P", "4a", 0, 0.1872, 0.7817], ["P", "4a", 0, 0.4192, 0.8246]], "relaxed_in": "r²SCAN", "before_relaxation": {"source": "a calculated one from the Alexandria database", "space_group": "Cmc2_1", "cell": {"a": 3.842, "b": 19.023, "c": 6.231}, "sites": [["Ca", "4a", 0, 0.0358, 0], ["Ca", "4a", 0, 0.195, 0.2986], ["Ge", "4a", 0, 0.3886, 0.1932], ["P", "4a", 0, 0.1875, 0.7831], ["P", "4a", 0, 0.4198, 0.8223]]}}, "notes_on_the_results": {"notes": ["With a gap as narrow as this crystal's, r²SCAN can put the wrong valley lowest, as it does in Ge.", "In a separate calculation of its elastic constants at 0 K, a strain lowered the structure's energy, so it came out mechanically unstable. These values are for it undistorted.", "Through its 5 P, Ca1 shares a face with 1 Ca, edges with 5 Ca, and corners with 11 Ca (Ca–P–Ca 116 to 163°) and 6 Ge. Through its 6 P, Ca2 shares a face with 1 Ca, edges with 7 Ca and 3 Ge, and corners with 9 Ca (Ca–P–Ca 118 to 174°) and 4 Ge. Through its 3 P, Ge shares edges with 3 Ca, and corners with 10 Ca and 2 Ge (Ge–P–Ge 102°).", "Another structure of this formula, one built by analogy with a form of Ba₂GeP₂, in space group P2_1/c, lies 30 meV per atom below the crystal. That structure has a formation energy of −0.971 eV per atom and 22.7 Å³ per atom, and is listed with 20 atoms in its primitive cell. On its own mesh of k-points, that structure's gap is 0.8 eV in r²SCAN (a full calculation, which looks between those k-points, may find it up to 1 eV narrower, or closed).", "No moments survive from a start with parallel spins.", "The band gap is indirect, from a point near k = (0.08, 1, 0) to a point near k = (0, 0, 0.39). The least direct gap lies at a point near k = (0, 0.8, 0). Here k is in the reciprocal axes of the conventional cell.", "In r²SCAN, a gap as narrow as this crystal's is often half the real one, or less."]}, "run_times": {"relaxation_and_ground_state": ["The learned potential PET-MAD, first guess at the structure, which DFT may not use (10 atoms): 10 s on 4 vCPUs (Intel Xeon).", "r²SCAN single point, 2 runs (10 atoms): 12 s (40 k-points, spin-polarised) and 18 s (200 k-points) on 4 vCPUs (AMD EPYC).", "r²SCAN relaxation (10 atoms, 135 k-points, 7 steps): 15 s on 16 vCPUs (AMD EPYC).", "r²SCAN single point with band energies (10 atoms, 135 k-points, bands at 99 k-points): 12 s on 16 vCPUs (AMD EPYC).", "r²SCAN single point with band energies, 5 runs (10 atoms, 135 k-points): from 13 s to 18 s (both of those: bands at 10 k-points) on 4 vCPUs, summing to 80 s.", "Together these used 15 vCPU-minutes."]}}